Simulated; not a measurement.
{"formula": "Cd4Te3S", "space_group": "Pmn2_1", "property": "point defect", "of": {"defect": "Fe on Cd's site", "site": ["Cd", "2a", 0, 0.8262, 0.4629]}, "method": {"name": "r²SCAN+rVV10 supercell at one k-point, searched from several starting structures in PBEsol, corrected for its size, and set against HSE06's band edges", "program": "VASP 6.6.1, with our DFT code for the band edges and the permittivity, and pydefect 0.10.1 for the correction", "known_error": "Twenty-nine levels of Ti to Cu, nearly all in tetrahedral semiconductors, were 0.2 eV from measured ones on average, but both in gaps of over 3.5 eV were 0.8 too high; formation energies were 0.5 eV off for Schottky and Frenkel pairs, nearly all in halides, and a like calculation of neutral oxygen vacancies was 0.8 eV off."}, "notes": ["Charges from +4 to −2 were calculated, in a supercell of 48 atoms whose images lie 10.7 Å apart. There, at one mean-value k-point, away from Γ, VASP relaxed 38 defect structures with PBEsol, and then, with r²SCAN+rVV10, the best at each charge that the defect held. A relaxation stops, often at its first step in the second functional, once it is predicted to gain under 4 meV more in the first or 8 meV in the second, and that gain is counted. One that runs out of steps may have up to 50 meV left. The size correction (after Kumagai and Oba) uses a static permittivity of 9.9 to 10.5 by axis. Of three sites it is on the one that is lowest at a charge of 0, by 0.16 and 0.24 eV in PBEsol. Its other charges were started only there, and on another site its levels may differ.", "An electron that might trap itself beside it wasn't sought. Only the nearest neighbours are listed, so longer bonds may be left out.", "The remaining notes are on the crystal's structure and ground state.", "The gap in r²SCAN+rVV10 is typically 20 to 30% too narrow, by our tests.", "With spin–orbit coupling a gap in r²SCAN+rVV10 is usually too narrow, so it needn't be nearer the real one than the gap without."], "caution": "Some of these results are doubtful; see the notes after them.", "values": {"stable_charges": null, "transition_levels": null, "formation_energy_with_fermi_level_at_valence_band_top_eV": null, "formation_energy_with_fermi_level_in_mid_gap_eV": null}, "structure": {"cell": {"a": 8.967, "b": 7.758, "c": 7.35}, "sites": [["Cd", "2a", 0, 0.1373, 0], ["Cd", "2a", 0, 0.8262, 0.4629], ["Cd", "4b", 0.2339, 0.6756, 0.0019], ["Te", "2a", 0, 0.1593, 0.6167], ["Te", "4b", 0.248, 0.3298, 0.1184], ["S", "2a", 0, 0.8284, 0.1166]], "relaxed_in": "r²SCAN+rVV10", "starting_structure": "a calculated one from the Alexandria database"}, "ground_state": {"method": "r²SCAN+rVV10", "program": "our DFT code", "energy_above_hull_meV_per_atom": 14, "magnetic_order": "none"}, "notes_on_the_results": {"notes": ["The band edges are HSE06's, by our DFT code, 1.6 eV apart. Aligned by the mean electrostatic potential, HSE06's valence-band top lies 0.24 eV below r²SCAN+rVV10's, and its conduction-band bottom 0.19 eV above r²SCAN+rVV10's, whose gap is 1.21 eV with the supercell's settings. These values leave out spin–orbit coupling, which narrows the ground state's gap by 0.19 eV. Unless it is said below, a deep level stays put while those edges move, so its depth changes by that edge's shift.", "The defect's levels aren't settled, since at a charge of +4 and +3 the whole cell rearranged. Started from the same rearrangement, the perfect supercell gains nothing that matters in PBEsol, so the rearrangement is the defect's own, and reaches too far for this cell.", "The study goes on without counting those runs of the defect, so none of the numbers below is settled. That leaves no calculated state at a charge of +4 and +3, though one there may be stable. It may lie far lower, so any formation energy below may be far too high, and any charge beyond those that were calculated is a guess. As the Fermi level rises through the gap, the defect's charge goes from +1 to 0. (+1/0) lies 0.55 eV above the valence-band top and 1.09 eV below the conduction-band bottom.", "At a charge of 0, with four unpaired electrons and 94% of the atoms' spin on one Fe, it has 1 S at 2.32 Å and 3 Te at 2.67 Å, where Cd had 1 S at 2.54 Å and 3 Te at 2.81 Å. At a charge of +1, with five unpaired electrons and 84% of the atoms' spin on one Fe, it has 1 S at 2.29 Å and 3 Te at 2.63 Å, where Cd had 1 S at 2.54 Å and 3 Te at 2.81 Å.", "Formation energy, not settled: 0.61 eV with the Fermi level in mid-gap (0.06 eV at the valence-band top and 0.61 eV at the conduction-band bottom), under the conditions of growth that favour the defect most, with chemical potentials, counted from the elements at 0 K, of 0.00 eV for Fe and −0.51 eV for Cd, in equilibrium with solid CdS from the Materials Project and solid FeS from the Materials Project. These energies put the crystal 14 meV per atom above its competing phases of other formulas, which is within the functional's error, so it is taken as level with them, which narrows the chemical potentials' range or fixes them.", "At a charge of +1 the defect can capture an electron from the conduction-band bottom, which frees 1.09 eV. Its luminescence isn't settled, since its levels aren't, so these numbers are only for information. The atoms then move, by 2.0 amu^½ Å in mass-weighted distance, and give 0.17 eV to phonons, so the emission peaks at 0.92 eV. Of that relaxation, 0.07 eV is the correction for the cell's size, mostly for the ions' polarisation beyond it. The motion and its forces are only those within the cell. By the forces that set off that motion, the phonons' mean energy is 22 meV, and so the Huang–Rhys factor is 7.6. That makes the band 0.15 eV wide at half its height in the cold, and 0.23 eV at 300 K. The two states' parabolas cross 1.2 eV up, which is the classical barrier to capture without light. Any error in HSE06's gap passes into these energies.", "At a charge of +3 and +2 at least one starting structure didn't settle, or rearranged the whole cell, and is left out. Where Fe has a partly filled d or f shell, its levels are less sure, since r²SCAN misplaces such a shell. At a charge of +2 a state with four unpaired electrons lay lowest in PBEsol, but had some of its charge in a band. So the one that was kept, with two unpaired electrons, may be an excited state, and that charge more stable than it seems.", "These further numbers aren't settled. States at a charge of +4 and +3 aren't counted, since the whole cell rearranged. If they are counted, then by r²SCAN+rVV10's own states, at +4, +3, +2, +1, 0, −1 and −2, the uncounted state at a charge of +4 misses being stable by 6.00 eV, and the uncounted state at a charge of +3 misses being stable by 4.94 eV.", "The remaining notes are on the crystal's structure and ground state.", "The ground state's band edges weren't searched for again with spin–orbit coupling, so its gap with that may be too wide."]}, "run_times": {"this_property": ["Our DFT code, r²SCAN single point, 2 runs (16 atoms): 22 s (3×3×3 k-mesh) and 55 s (96 k-points) on 4 vCPUs (AMD EPYC).", "Our DFT code, r²SCAN single point with band energies (16 atoms, 3×3×3 k-mesh, bands at 57 k-points): 32 s on 16 vCPUs (AMD EPYC).", "Our DFT code, r²SCAN single point with band energies (16 atoms, 3×3×3 k-mesh, bands at 4 k-points): 27 s on 4 vCPUs (AMD EPYC).", "Our DFT code, HSE06 single point (16 atoms, 36 k-points): 2.6 min on 32 vCPUs (AMD EPYC).", "Our DFT code, r²SCAN single point with band energies (16 atoms, 54 k-points, bands at 4 k-points): 31 s on 4 vCPUs (AMD EPYC).", "Our DFT code, r²SCAN DFPT Γ-point phonons, permittivity and Born charges with their ground state (16 atoms, 54 k-points, 250-point k-mesh for the density and further k-points of its own for the field's response): 7.2 min on 16 vCPUs (AMD EPYC).", "pydefect, finite-size charge corrections, 40 runs: 2 to 3 s each on 4 vCPUs (Intel Xeon), summing to 86 s.", "Its runs, timed or not, include those on the perfect crystal, and any on an element, but not those behind its hull of competing phases."]}}